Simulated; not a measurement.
{"formula": "NiGaS2", "space_group": "R3m", "property": "plasma frequency and Fermi velocity", "method": {"name": "r²SCAN", "program": "The DFT code and BoltzTraP2 26.3.1", "known_error": "In our tests on 28 metals, its plasma frequencies missed the measured ones by 13% in the median and were mostly too high, most of all in the magnets Fe and FeSn, at 1.7 and 2.6 times the measured."}, "notes": ["BoltzTraP2 interpolated the bands from 290 irreducible k-points. The sums over the Fermi surface are at 300 K, without spin–orbit coupling. The plasma frequency is Drude's, unscreened. All electrons are taken to have one mean free path λ, which isn't calculated. Correlations that make electrons heavier are left out."], "values": {"plasma_frequency_eV": 3.19, "rms_fermi_velocity_1e5_m_per_s": 4.12, "resistivity_times_mean_free_path_1e-16_ohm_m2": 20.2, "lowest_plasma_frequency_eV": 1.91, "highest_plasma_frequency_eV": 3.67, "resistivity_times_mean_free_path_along_best_axis_1e-16_ohm_m2": 15.3, "resistivity_times_mean_free_path_along_worst_axis_1e-16_ohm_m2": 56.3}, "structure": {"cell": {"a": 3.636, "c": 18.451}, "sites": [["Ni", "3a", 0, 0, 0], ["Ga", "3a", 0, 0, 0.4857], ["S", "3a", 0, 0, 0.3645], ["S", "3a", 0, 0, 0.8768]], "relaxed_in": "r²SCAN", "starting_structure": "a calculated one from the Alexandria database"}, "ground_state": {"method": "r²SCAN", "program": "dft", "energy_above_hull_meV_per_atom": 96, "magnetic_order": "none"}, "notes_on_the_results": {"notes": ["The plasma frequency is 3.67 eV in the ab plane and 1.91 along c, with a root mean square of 3.19. On their own k-mesh, these sums have 0.40 states per eV and atom at the Fermi level.", "The resistivity times λ is 15.3 × 10⁻¹⁶ Ω m² in the ab plane and 56.3 along c, with a harmonic mean of 20.2."]}, "run_times": {"this_property": ["r²SCAN single point with band energies, 3 runs (4 atoms, 784 k-points): from 13 s (bands at 132 k-points) to 21 s (bands at 320 k-points) on 4 vCPUs (Intel Xeon), summing to 55 s.", "BoltzTraP2, band interpolation and Boltzmann transport, 2 runs (4 atoms, 3 bands): 4 s (132 irreducible k-points) and 4 s (290 irreducible k-points) on 4 vCPUs (AMD EPYC).", "Together these used 4.2 vCPU-minutes."]}}